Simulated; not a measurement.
{"material": "amorphous SrTiO₃", "defect": "Si in place of Ti", "method": "These results are calculated by density functional theory, in the hybrid HSE06 unless a key names another functional. The film is modelled by 6 periodic cells, with no surface, which were chosen from 8 for a low energy and a wide gap. First the learned potential PET-MAD-S 1.6 quenched them from the melt at about 60 K/ps, with springs to keep hot anions from pairing. r²SCAN then aged each by keeping whichever of over 100 local disturbances lowered it, and r²SCAN+rVV10 relaxed it to zero stress. Plain r²SCAN then relaxed its atoms once more. Each site is a random Ti atom of a cell. The film only relaxes about the defect, and isn't melted or annealed with it, so an impurity that was there during growth may be bonded otherwise. Our plane-wave PAW DFT code relaxed each charge at fixed volume and spin, first in r²SCAN (500 eV) from distorted starts and from the neighbouring charges' structures, and then in HSE06 (450 eV) from the best of those, at Γ. Spin–orbit coupling and zero-point motion are left out. Charged cells have Kumagai and Oba's correction, and vertical levels that of Gake et al., both in our own code, with the film's dielectric constants from perturbation theory in r²SCAN, at Γ in one to three of its cells.", "known_error": "In our tests, mostly on vacancies, H and main-group guests in oxides and nitrides, a site's thermodynamic level in HSE06 moved by 0.05 eV in VASP at the same structures (root mean square), by 0.2 in a cell four times as large, and by 0.2 with 60% more starts, which moved a mean of six sites by 0.1. Most hardly moved, and a few by 1 eV or more. Those starts moved HSE06's vertical levels by 0.4 eV, and formation energies in both HSE06 and r²SCAN by 0.2, apart from two sites in Si₃N₄. Where we compared them, HSE06's gaps of such cells lay from about 1.5 eV under measured ones (SiO₂ and AlN) to about 1 over (Nb₂O₅), so whether a level near an edge is in a real film's gap isn't settled.", "check_against_measurements": "In HSE06, eleven vertical levels in amorphous oxides were 0.9 eV from measured absorption, photoemission and detrapping energies (root mean square), which misses our bar of 0.6, though an absorption also has the attraction that these leave out. The error in a change was 1.2 eV, against 2.1 for predicting none. HSE06's thermodynamic levels in two silicate glasses failed against redox potentials in melts: under 80% of pairs were in order, and changes were worse than predicting none. A melt compensates each charge and these cells don't, and the errors follow the defect's charge, by about 1 eV for each unit.", "definitions": "A level is the Fermi level at which two relaxed charges are equal in energy, whatever barrier lies between them. A vertical level keeps the atoms of its first charge, and has no attraction between electron and hole. Each method's edges are its own highest filled and lowest empty levels of the same cell with nothing added. They can be tail states, and they and the film's own traps can lie on the miscoordinated atoms that a fast quench leaves. U is the level at which a charge gains an electron less that at which it loses one. It is given only at sites where every carrier is on or beside the defect, and the spin on the Si changes in both steps with no bond between anions made or broken, so its mean needn't be the difference of the mean levels. A carrier counts as spread if under about half of it lies in a sphere of 15 atoms' volume. So small a cell can't hold a shallow, hydrogen-like state. A state with no unpaired electron is spin-restricted. Each method has its own state of each charge, which is the lowest that it found, except that one with a spread carrier has to be 0.7 eV lower to count, and one with a carrier trapped elsewhere 0.5 eV. Charges that weren't tried can be lower, as the film itself can trap further carriers. A bond is any contact within 0.45 Å of the covalent radii's sum that no third atom bridges at over 80°. Formation energies have the Fermi level at the method's own valence edge, and exchange atoms with Si and ω-Ti. They leave out what the glass itself gained, where undoing the defect shows a gain. If the Si held all the change, its formal valence would be the charge plus 4. An atom's spin or share is that in its Voronoi cell.", "charges_tried": ["+1", "0", "−1", "−2"], "site": "2 of 6", "place_angstrom": [0.15, 9.56, 2.52], "bonds_of_the_Ti_that_was_there_in_r2scan": "O at 1.81, O at 1.82, O at 1.86, O at 1.98, O at 2.16 Å", "the_host_cells_atoms_by_number_of_bonds_in_r2scan": {"O": {"3": 7, "4": 38, "5": 17, "6": 1}, "Sr": {"6": 3, "7": 11, "8": 7}, "Ti": {"5": 13, "6": 8}}, "structure_before_relaxing_made_from_the_r2scan_host": {"lattice_angstrom": [[11.534, 0.091, -0.098], [0.096, 11.229, 0.126], [-0.103, 0.135, 11.488]], "positions_angstrom": {"O1": [8.38, 7.95, 10.13], "O2": [4.61, 2.37, 6.83], "O3": [7.2, 2.28, 3.67], "O4": [6.76, 10.89, 2.74], "O5": [7.69, 5.24, 9.97], "O6": [11.36, -0.36, 6.58], "O7": [10.7, 9.31, 10.95], "O8": [5.67, 4.85, 3.62], "O9": [4.94, 5.02, 6.46], "O10": [11.54, 4.86, 2.62], "O11": [4.14, 9.87, 1.78], "O12": [8.51, 5.2, 7.33], "O13": [3.15, 4.48, 2.19], "O14": [4.56, 5.57, 9.33], "O15": [10.23, 6.51, 8.68], "O16": [1.41, 1.75, 7.36], "O17": [5.02, 7.64, 6.05], "O18": [3.76, 7.0, 0.78], "O19": [5.46, 4.65, 0.82], "O20": [0.33, 8.1, 3.6], "O21": [6.53, 7.17, 8.21], "O22": [9.81, 6.85, 0.97], "O23": [11.4, 7.83, 6.53], "O24": [1.62, 9.09, 1.48], "O25": [8.96, 10.91, 8.82], "O26": [3.19, 9.41, 5.49], "O27": [11.47, 4.99, 6.57], "O28": [7.62, 8.98, 4.73], "O29": [4.01, 6.8, 3.72], "O30": [1.6, 4.91, 4.54], "O31": [1.08, 2.58, 1.64], "O32": [8.16, 2.4, 9.45], "O33": [10.43, 3.26, 4.6], "O34": [7.47, 1.26, 6.22], "O35": [4.3, 1.91, 1.58], "O36": [8.81, 4.68, 2.22], "O37": [8.95, 0.12, 3.73], "O38": [-1.6, 1.86, 7.68], "O39": [2.69, 11.01, 11.24], "O40": [9.75, 9.31, 2.16], "O41": [7.08, 6.46, 5.16], "O42": [8.62, 1.1, 1.15], "O43": [3.93, 11.09, 7.53], "O44": [9.85, 6.05, 4.87], "O45": [2.6, 3.55, 10.88], "O46": [1.91, 8.58, 10.61], "O47": [6.22, 7.1, 2.01], "O48": [0.29, 2.51, 9.98], "O49": [0.62, 5.16, 0.01], "O50": [7.99, 9.84, 0.37], "O51": [10.23, 3.5, 0.21], "O52": [2.38, 2.31, 4.07], "O53": [5.19, 2.52, 10.67], "O54": [3.86, 8.23, 8.31], "O55": [6.14, 9.72, 6.91], "O56": [5.38, 0.42, 4.87], "O57": [0.51, 10.89, 3.69], "O58": [8.76, 8.02, 7.04], "O59": [0.46, 11.06, 9.52], "O60": [2.68, 6.05, 7.46], "O61": [5.0, 9.24, 10.86], "O62": [0.21, 11.08, 0.99], "O63": [6.3, 0.81, 8.45], "Sr64": [5.18, 9.21, 3.76], "Sr65": [6.05, 3.64, 8.62], "Sr66": [1.92, 0.25, 5.49], "Sr67": [8.41, 7.09, 3.1], "Sr68": [1.54, 6.69, 1.9], "Sr69": [2.83, 1.34, 9.32], "Sr70": [2.33, 0.44, 1.95], "Sr71": [2.2, 6.3, 9.93], "Sr72": [10.47, 1.81, 2.69], "Sr73": [7.65, 3.33, 0.41], "Sr74": [10.14, 9.52, 5.13], "Sr75": [10.64, 9.05, 8.55], "Sr76": [5.95, 6.85, 10.92], "Sr77": [9.91, 0.92, 10.69], "Sr78": [8.11, 4.1, 5.07], "Sr79": [2.45, 3.83, 6.55], "Sr80": [1.92, 7.34, 5.42], "Sr81": [4.8, 2.63, 3.85], "Sr82": [10.02, 4.0, 8.96], "Sr83": [5.58, 0.08, 0.41], "Sr84": [6.84, 9.65, 9.26], "Ti85": [10.31, 6.44, 6.81], "Ti86": [1.03, 10.15, 11.15], "Ti87": [4.27, 9.33, 6.96], "Ti88": [4.43, 6.47, 7.77], "Ti89": [-0.35, 4.73, 4.76], "Ti90": [4.87, 5.97, 2.19], "Ti91": [7.12, 8.12, 6.22], "Ti92": [3.61, 8.89, 0.33], "Ti93": [4.18, 3.4, 11.87], "Ti94": [9.34, 8.48, 0.13], "Ti95": [5.41, 0.78, 6.79], "Ti96": [8.18, 6.44, 8.71], "Ti97": [11.46, 0.96, 7.76], "Ti98": [0.76, 3.48, 11.42], "Ti99": [7.25, 0.69, 4.36], "Ti100": [10.25, 5.04, 1.25], "Ti101": [8.2, 1.19, 8.06], "Ti102": [8.43, 10.74, 2.06], "Ti103": [5.31, 6.03, 5.0], "Ti104": [1.8, 3.7, 3.04], "Si105": [0.15, 9.56, 2.52]}}, "gap_in_hse06_ev": 5.0, "gap_in_r2scan_ev": 3.65, "levels": [{"charges": "+1/0", "above_valence_edge_in_hse06_ev": 1.11, "below_conduction_edge_in_hse06_ev": 3.89, "above_valence_edge_in_r2scan_ev": 0.39, "notes_on_hse06": ["Here the spin changes on the atoms beside the Si, and hardly on the Si itself."]}, {"charges": "0/−1", "above_valence_edge_in_hse06_ev": 4.27, "below_conduction_edge_in_hse06_ev": 0.74, "above_valence_edge_in_r2scan_ev": 3.55, "notes_on_hse06": ["Here a carrier lies mainly on the film's atoms beyond the defect's first neighbours at charge −1, in a trap that the film has anyway or that the defect made."]}, {"charges": "−1/−2", "above_valence_edge_in_hse06_ev": 4.38, "below_conduction_edge_in_hse06_ev": 0.63, "above_valence_edge_in_r2scan_ev": 3.67, "notes_on_hse06": ["Here a carrier lies mainly on the film's atoms beyond the defect's first neighbours at charge −1 and −2, in a trap that the film has anyway or that the defect made."]}], "vertical_levels": [{"from_charge": "+1", "to_charge": "0", "above_valence_edge_in_hse06_ev": 2.71, "below_conduction_edge_in_hse06_ev": 2.3}], "states_in_hse06": [{"charge": "+1", "unpaired_electrons": 1, "carriers": "on or beside the defect", "lowest_of_the_charges_tried_at_fermi_levels": "below 1.11 eV", "formation_energy_in_r2scan_ev": 0.36, "correction_included_in_hse06_ev": 0.04, "bonds_of_the_added_Si": "O at 1.61, O at 1.62, O at 1.63, O at 1.64 Å", "atoms_with_most_spin": [{"atom": "O62", "spin": 0.82, "from_the_added_atom_angstrom": 2.9, "bonds": "Ti at 2.07, Sr at 2.38, Sr at 2.43, Sr at 2.89 Å"}, {"atom": "O24", "spin": 0.14, "from_the_added_atom_angstrom": 1.6, "bonds": "Si at 1.63, Ti at 2.02, Sr at 2.55, Sr at 2.65 Å"}], "unpaired_electrons_tried_in_either_method": [1], "starts": {"HSE06": 3, "r²SCAN": 11}, "largest_force_ev_per_angstrom": 0.048, "relaxed_positions_of_atoms_that_moved_over_0.15_angstrom": {"O2": [4.48, 2.4, 7.18], "O4": [6.74, 10.94, 2.9], "O7": [10.59, 9.57, 10.96], "O20": [0.57, 8.24, 3.71], "O22": [10.1, 6.93, 0.99], "O24": [1.13, 9.46, 1.51], "O28": [7.67, 8.85, 4.63], "O34": [7.38, 1.5, 6.27], "O36": [8.76, 4.82, 2.01], "O37": [8.87, 0.19, 3.92], "O39": [2.73, 10.85, 11.15], "O40": [10.16, 9.65, 2.53], "O42": [8.54, 0.8, 1.13], "O46": [1.79, 8.48, 10.79], "O50": [8.06, 9.22, 1.08], "O51": [10.25, 3.39, 0.32], "O55": [6.2, 9.7, 6.76], "O56": [5.3, 0.64, 4.96], "O62": [0.4, 11.5, 0.76], "Sr68": [1.31, 6.92, 1.68], "Sr81": [4.76, 2.68, 3.69], "Sr83": [5.69, 0.12, 0.51], "Sr84": [6.78, 9.58, 9.1], "Ti95": [5.35, 0.91, 6.86], "Ti99": [7.17, 0.83, 4.42], "Ti102": [8.45, 10.63, 2.33], "Si105": [0.25, 9.58, 2.88]}}, {"charge": "0", "unpaired_electrons": 0, "lowest_of_the_charges_tried_at_fermi_levels": "above 1.11 eV and below 4.27 eV", "formation_energy_in_r2scan_ev": 0.75, "bonds_of_the_added_Si": "O at 1.62, O at 1.62, O at 1.63, O at 1.64 Å", "unpaired_electrons_tried_in_either_method": [0], "starts": {"HSE06": 1, "r²SCAN": 12}, "largest_force_ev_per_angstrom": 0.024, "relaxed_positions_of_atoms_that_moved_over_0.15_angstrom": {"O2": [4.49, 2.4, 7.15], "O7": [10.59, 9.56, 10.96], "O20": [0.5, 8.24, 3.77], "O22": [10.11, 6.91, 0.97], "O24": [1.24, 9.33, 1.57], "O28": [7.67, 8.84, 4.62], "O34": [7.38, 1.47, 6.26], "O36": [8.78, 4.8, 2.0], "O37": [8.89, 0.16, 3.9], "O39": [2.75, 10.88, 11.16], "O40": [10.21, 9.68, 2.46], "O42": [8.55, 0.79, 1.1], "O46": [1.83, 8.51, 10.83], "O50": [8.06, 9.18, 1.09], "O51": [10.27, 3.37, 0.3], "O55": [6.21, 9.69, 6.77], "O56": [5.31, 0.6, 4.95], "O57": [0.67, 10.95, 3.62], "O62": [0.44, 11.54, 0.64], "Sr68": [1.33, 6.9, 1.69], "Sr72": [10.54, 1.68, 2.64], "Sr84": [6.78, 9.58, 9.11], "Ti102": [8.48, 10.62, 2.3], "Si105": [0.29, 9.56, 2.86]}}, {"charge": "−1", "unpaired_electrons": 1, "carriers": "some trapped elsewhere in the film", "lowest_of_the_charges_tried_at_fermi_levels": "above 4.27 eV and below 4.38 eV", "formation_energy_in_r2scan_ev": 4.3, "correction_included_in_hse06_ev": 0.16, "bonds_of_the_added_Si": "O at 1.62, O at 1.62, O at 1.63, O at 1.64 Å", "atoms_with_most_spin": [{"atom": "Ti102", "spin": 0.78, "from_the_added_atom_angstrom": 3.5, "bonds": "O at 1.82, O at 1.99, O at 2.03, O at 2.04, O at 2.05 Å"}], "other_minima": [{"uncorrected_energy_over_this_in_hse06_ev": 0.16, "unpaired_electrons": 1}], "unpaired_electrons_tried_in_either_method": [1], "starts": {"HSE06": 2, "r²SCAN": 16}, "largest_force_ev_per_angstrom": 0.044, "relaxed_positions_of_atoms_that_moved_over_0.15_angstrom": {"O2": [4.43, 2.43, 7.32], "O4": [6.62, 10.99, 2.98], "O7": [10.57, 9.59, 10.96], "O20": [0.55, 8.21, 3.78], "O22": [10.11, 6.89, 0.96], "O24": [1.22, 9.32, 1.57], "O28": [7.68, 8.81, 4.61], "O34": [7.3, 1.61, 6.33], "O36": [8.78, 4.8, 2.0], "O37": [8.88, 0.21, 4.03], "O39": [2.74, 10.87, 11.16], "O40": [10.2, 9.6, 2.51], "O42": [8.48, 0.84, 1.07], "O46": [1.82, 8.5, 10.83], "O47": [6.09, 7.06, 2.1], "O50": [8.06, 9.11, 1.07], "O55": [6.24, 9.68, 6.75], "O56": [5.25, 0.7, 5.04], "O57": [0.66, 10.92, 3.63], "O62": [0.43, 11.55, 0.64], "Sr64": [5.19, 9.09, 3.66], "Sr68": [1.35, 6.89, 1.7], "Sr72": [10.5, 1.64, 2.67], "Sr76": [6.01, 6.88, 11.06], "Sr78": [8.11, 3.99, 5.2], "Sr81": [4.76, 2.66, 3.67], "Sr83": [5.7, 0.06, 0.56], "Sr84": [6.78, 9.59, 9.1], "Ti86": [0.92, 10.26, 11.18], "Ti87": [4.38, 9.36, 6.85], "Ti90": [4.71, 5.97, 2.22], "Ti95": [5.34, 0.98, 6.9], "Ti99": [7.15, 0.8, 4.34], "Ti102": [8.47, 10.65, 2.34], "Si105": [0.28, 9.53, 2.88]}}, {"charge": "−2", "unpaired_electrons": 2, "carriers": "some trapped elsewhere in the film", "lowest_of_the_charges_tried_at_fermi_levels": "above 4.38 eV", "formation_energy_in_r2scan_ev": 7.97, "correction_included_in_hse06_ev": 0.48, "bonds_of_the_added_Si": "O at 1.61, O at 1.62, O at 1.62, O at 1.63 Å", "atoms_with_most_spin": [{"atom": "Ti98", "spin": 0.86, "from_the_added_atom_angstrom": 5.4, "bonds": "O at 1.86, O at 2.05, O at 2.05, O at 2.13, O at 2.15, O at 2.37 Å"}, {"atom": "Ti102", "spin": 0.8, "from_the_added_atom_angstrom": 3.5, "bonds": "O at 1.83, O at 2.00, O at 2.02, O at 2.05, O at 2.06 Å"}], "other_minima": [{"uncorrected_energy_over_this_in_hse06_ev": 1.27, "unpaired_electrons": 0}], "unpaired_electrons_tried_in_either_method": [0, 2], "starts": {"HSE06": 2, "r²SCAN": 23}, "largest_force_ev_per_angstrom": 0.031, "relaxed_positions_of_atoms_that_moved_over_0.15_angstrom": {"O2": [4.43, 2.45, 7.39], "O4": [6.56, 10.97, 3.02], "O7": [10.58, 9.63, 10.98], "O11": [4.06, 9.74, 1.73], "O14": [4.62, 5.71, 9.42], "O20": [0.61, 8.24, 3.77], "O22": [10.27, 6.9, 0.9], "O24": [1.15, 9.42, 1.55], "O26": [3.3, 9.45, 5.39], "O28": [7.7, 8.78, 4.55], "O31": [1.04, 2.58, 1.89], "O33": [10.38, 3.31, 4.45], "O34": [7.29, 1.67, 6.33], "O35": [4.27, 1.8, 1.49], "O36": [8.78, 4.89, 1.76], "O37": [8.83, 0.19, 4.06], "O39": [2.81, 10.8, 11.12], "O40": [10.2, 9.62, 2.58], "O42": [8.35, 0.69, 1.06], "O45": [2.63, 3.37, 10.82], "O46": [1.82, 8.45, 10.85], "O47": [6.07, 7.01, 2.12], "O48": [0.18, 2.33, 9.67], "O49": [0.43, 4.86, -0.1], "O50": [8.12, 8.95, 1.15], "O51": [10.21, 3.14, 0.4], "O52": [2.44, 2.46, 4.23], "O53": [5.33, 2.5, 10.71], "O54": [3.98, 8.34, 8.2], "O55": [6.27, 9.68, 6.7], "O56": [5.24, 0.76, 5.06], "O57": [0.65, 10.96, 3.65], "O59": [0.58, 10.92, 9.39], "O60": [2.7, 6.07, 7.62], "O61": [5.15, 9.18, 10.87], "O62": [0.59, 11.73, 0.44], "Sr64": [5.19, 9.01, 3.62], "Sr67": [8.37, 6.96, 2.96], "Sr68": [1.29, 6.94, 1.68], "Sr71": [2.22, 6.03, 10.1], "Sr72": [10.42, 1.66, 2.7], "Sr76": [6.07, 6.85, 11.11], "Sr78": [8.13, 3.96, 5.27], "Sr81": [4.76, 2.64, 3.62], "Sr83": [5.69, 0.04, 0.56], "Sr84": [6.81, 9.58, 9.06], "Ti87": [4.41, 9.38, 6.81], "Ti90": [4.68, 5.91, 2.21], "Ti91": [7.17, 8.03, 6.08], "Ti92": [3.66, 8.89, 0.19], "Ti94": [9.46, 8.32, 0.11], "Ti95": [5.34, 1.02, 6.92], "Ti98": [0.6, 2.96, 11.37], "Ti99": [7.11, 0.81, 4.34], "Ti100": [10.45, 4.91, 1.09], "Ti102": [8.42, 10.55, 2.4], "Si105": [0.28, 9.56, 2.9]}}]}